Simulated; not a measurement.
{"series": "addition to dangling bonds, as the site's atoms change (reaction: C₂H₄(g) → C₂H₄*; crystal: Si; face: (110); cover of the other sites: H; site: two top atoms that face each other across a trough)", "what_changes": "the site's atoms", "about": "These values are gathered from the members' own records, and the series may have further members that aren't given here. A pair of members is compared in the methods that have both. The methods disagree on it if two put it in opposite orders, each by more than any stated margin, and it's otherwise too close to tell if one is within that margin. Signs are counted likewise. A percentage is null where the mean size is within the margin. Agreement between methods doesn't show that they're right.", "quantities": [{"quantity": "the barrier from the lowest earlier minimum on the surface to the saddle, in eV", "methods_and_checks": ["Plane-wave PAW DFT on slabs in the DFT code, with no zero-point terms. A learned potential proposed the structures, r²SCAN+rVV10 converged them, and any other method is a single point on those. This sort of step missed our check against measurements. Against the measured activation energy of acetylene's sticking on Si(001), with zero-point terms added and the lowest of our mechanisms, r²SCAN+rVV10 was 0.50 eV too low (311% of its size). On the same structures the error was 0.48 eV (302%) in HSE06-D3(BJ), 0.41 eV (255%) in rev-vdW-DF2, 0.01 eV (6%) in RPBE. An apparent activation energy of sticking is only a rough measure of the saddle's energy from the gas. RPBE has no dispersion term, so can put a state that dispersion binds, as it does a large adsorbed molecule, far too high. The methods' agreement is therefore also counted without it."], "members": [{"member": "at two top atoms that face each other across a trough (bare Ge and bare Ge)", "r²SCAN+rVV10": 0.18, "HSE06-D3(BJ)": 0.22, "rev-vdW-DF2": 0.14, "RPBE": 0.06}, {"member": "at two top atoms that face each other across a trough (bare Si and bare Si)", "note": "Its own record lists a doubt. Its barrier counts from a state that already has one of the new bonds, so its saddle is only the later part's. Its saddle is very loose, or another motion's.", "r²SCAN+rVV10": 0.37, "HSE06-D3(BJ)": 0.35, "rev-vdW-DF2": 0.35, "RPBE": 0.46}], "agreement": {"margin": 0.03, "all methods but RPBE": {"on_each_member's_sign": {"agree": 2, "disagree": 0}, "on_each_pair's_order": {"agree": 1, "disagree": 0}}, "all methods": {"on_each_member's_sign": {"agree": 2, "disagree": 0}, "on_each_pair's_order": {"agree": 1, "disagree": 0}}, "HSE06-D3(BJ) against r²SCAN+rVV10": {"on_each_member's_sign": {"agree": 2, "disagree": 0}, "on_each_pair's_order": {"agree": 1, "disagree": 0}, "mean_difference": 0.01, "mean_absolute_difference_as_percent_of_the_mean_size": 10.9, "mean_absolute_difference_in_changes_between_members_as_percent_of_their_mean_size": 31.6}, "rev-vdW-DF2 against r²SCAN+rVV10": {"on_each_member's_sign": {"agree": 2, "disagree": 0}, "on_each_pair's_order": {"agree": 1, "disagree": 0}, "mean_difference": -0.03, "mean_absolute_difference_as_percent_of_the_mean_size": 10.9, "mean_absolute_difference_in_changes_between_members_as_percent_of_their_mean_size": 10.5}, "RPBE against r²SCAN+rVV10": {"on_each_member's_sign": {"agree": 2, "disagree": 0}, "on_each_pair's_order": {"agree": 1, "disagree": 0}, "mean_difference": -0.015, "mean_absolute_difference_as_percent_of_the_mean_size": 38.2, "mean_absolute_difference_in_changes_between_members_as_percent_of_their_mean_size": 110.5}}}, {"quantity": "the largest rise on the whole way from the reactants to the products, any desorption included, in eV", "methods_and_checks": ["Plane-wave PAW DFT on slabs in the DFT code, with no zero-point terms. A learned potential proposed the structures, r²SCAN+rVV10 converged them, and any other method is a single point on those. This sort of step missed our check against measurements. Against the measured activation energy of acetylene's sticking on Si(001), with zero-point terms added and the lowest of our mechanisms, r²SCAN+rVV10 was 0.50 eV too low (311% of its size). On the same structures the error was 0.48 eV (302%) in HSE06-D3(BJ), 0.41 eV (255%) in rev-vdW-DF2, 0.01 eV (6%) in RPBE. An apparent activation energy of sticking is only a rough measure of the saddle's energy from the gas. RPBE has no dispersion term, so can put a state that dispersion binds, as it does a large adsorbed molecule, far too high. The methods' agreement is therefore also counted without it."], "members": [{"member": "at two top atoms that face each other across a trough (bare Ge and bare Ge)", "r²SCAN+rVV10": 0.18, "HSE06-D3(BJ)": 0.22, "rev-vdW-DF2": 0.14, "RPBE": 0.22}, {"member": "at two top atoms that face each other across a trough (bare Si and bare Si)", "note": "Its own record lists a doubt. Its barrier counts from a state that already has one of the new bonds, so its saddle is only the later part's. Its saddle is very loose, or another motion's.", "r²SCAN+rVV10": 0.37, "HSE06-D3(BJ)": 0.35, "rev-vdW-DF2": 0.35, "RPBE": 0.46}], "agreement": {"margin": 0.03, "all methods but RPBE": {"on_each_member's_sign": {"agree": 2, "disagree": 0}, "on_each_pair's_order": {"agree": 1, "disagree": 0}}, "all methods": {"on_each_member's_sign": {"agree": 2, "disagree": 0}, "on_each_pair's_order": {"agree": 1, "disagree": 0}}, "HSE06-D3(BJ) against r²SCAN+rVV10": {"on_each_member's_sign": {"agree": 2, "disagree": 0}, "on_each_pair's_order": {"agree": 1, "disagree": 0}, "mean_difference": 0.01, "mean_absolute_difference_as_percent_of_the_mean_size": 10.9, "mean_absolute_difference_in_changes_between_members_as_percent_of_their_mean_size": 31.6}, "rev-vdW-DF2 against r²SCAN+rVV10": {"on_each_member's_sign": {"agree": 2, "disagree": 0}, "on_each_pair's_order": {"agree": 1, "disagree": 0}, "mean_difference": -0.03, "mean_absolute_difference_as_percent_of_the_mean_size": 10.9, "mean_absolute_difference_in_changes_between_members_as_percent_of_their_mean_size": 10.5}, "RPBE against r²SCAN+rVV10": {"on_each_member's_sign": {"agree": 2, "disagree": 0}, "on_each_pair's_order": {"agree": 1, "disagree": 0}, "mean_difference": 0.065, "mean_absolute_difference_as_percent_of_the_mean_size": 23.6, "mean_absolute_difference_in_changes_between_members_as_percent_of_their_mean_size": 26.3}}}, {"quantity": "the saddle's energy from the gas, in eV", "methods_and_checks": ["Plane-wave PAW DFT on slabs in the DFT code, with no zero-point terms. A learned potential proposed the structures, r²SCAN+rVV10 converged them, and any other method is a single point on those. This sort of step missed our check against measurements. Against the measured activation energy of acetylene's sticking on Si(001), with zero-point terms added and the lowest of our mechanisms, r²SCAN+rVV10 was 0.50 eV too low (311% of its size). On the same structures the error was 0.48 eV (302%) in HSE06-D3(BJ), 0.41 eV (255%) in rev-vdW-DF2, 0.01 eV (6%) in RPBE. An apparent activation energy of sticking is only a rough measure of the saddle's energy from the gas. RPBE has no dispersion term, so can put a state that dispersion binds, as it does a large adsorbed molecule, far too high. The methods' agreement is therefore also counted without it."], "members": [{"member": "at two top atoms that face each other across a trough (bare Ge and bare Ge)", "r²SCAN+rVV10": -0.25, "HSE06-D3(BJ)": -0.29, "rev-vdW-DF2": -0.37, "RPBE": 0.22}, {"member": "at two top atoms that face each other across a trough (bare Si and bare Si)", "note": "Its own record lists a doubt. Its barrier counts from a state that already has one of the new bonds, so its saddle is only the later part's. Its saddle is very loose, or another motion's.", "r²SCAN+rVV10": -0.37, "HSE06-D3(BJ)": -0.38, "rev-vdW-DF2": -0.18, "RPBE": 0.38}], "agreement": {"margin": 0.03, "all methods but RPBE": {"on_each_member's_sign": {"agree": 2, "disagree": 0}, "on_each_pair's_order": {"agree": 0, "disagree": 1}}, "all methods": {"on_each_member's_sign": {"agree": 0, "disagree": 2}, "on_each_pair's_order": {"agree": 0, "disagree": 1}}, "HSE06-D3(BJ) against r²SCAN+rVV10": {"on_each_member's_sign": {"agree": 2, "disagree": 0}, "on_each_pair's_order": {"agree": 1, "disagree": 0}, "mean_difference": -0.025, "mean_absolute_difference_as_percent_of_the_mean_size": 8.1, "mean_absolute_difference_in_changes_between_members_as_percent_of_their_mean_size": 25.0}, "rev-vdW-DF2 against r²SCAN+rVV10": {"on_each_member's_sign": {"agree": 2, "disagree": 0}, "on_each_pair's_order": {"agree": 0, "disagree": 1}, "mean_difference": 0.035, "mean_absolute_difference_as_percent_of_the_mean_size": 50.0, "mean_absolute_difference_in_changes_between_members_as_percent_of_their_mean_size": 258.3}, "RPBE against r²SCAN+rVV10": {"on_each_member's_sign": {"agree": 0, "disagree": 2}, "on_each_pair's_order": {"agree": 0, "disagree": 1}, "mean_difference": 0.61, "mean_absolute_difference_as_percent_of_the_mean_size": 196.8, "mean_absolute_difference_in_changes_between_members_as_percent_of_their_mean_size": 233.3}}}, {"quantity": "the reaction energy, in eV", "methods_and_checks": ["Plane-wave PAW DFT on slabs in the DFT code, with no zero-point terms. A learned potential proposed the structures, r²SCAN+rVV10 converged them, and any other method is a single point on those. This sort of step missed our check against measurements. Against the measured activation energy of acetylene's sticking on Si(001), with zero-point terms added and the lowest of our mechanisms, r²SCAN+rVV10 was 0.50 eV too low (311% of its size). On the same structures the error was 0.48 eV (302%) in HSE06-D3(BJ), 0.41 eV (255%) in rev-vdW-DF2, 0.01 eV (6%) in RPBE. An apparent activation energy of sticking is only a rough measure of the saddle's energy from the gas. RPBE has no dispersion term, so can put a state that dispersion binds, as it does a large adsorbed molecule, far too high. The methods' agreement is therefore also counted without it."], "members": [{"member": "at two top atoms that face each other across a trough (bare Ge and bare Ge)", "r²SCAN+rVV10": -2.25, "HSE06-D3(BJ)": -2.38, "rev-vdW-DF2": -2.12, "RPBE": -1.49}, {"member": "at two top atoms that face each other across a trough (bare Si and bare Si)", "note": "Its own record lists a doubt. Its barrier counts from a state that already has one of the new bonds, so its saddle is only the later part's.", "r²SCAN+rVV10": -2.96, "HSE06-D3(BJ)": -3.06, "rev-vdW-DF2": -2.89, "RPBE": -2.23}], "agreement": {"margin": 0.03, "all methods but RPBE": {"on_each_member's_sign": {"agree": 2, "disagree": 0}, "on_each_pair's_order": {"agree": 1, "disagree": 0}}, "all methods": {"on_each_member's_sign": {"agree": 2, "disagree": 0}, "on_each_pair's_order": {"agree": 1, "disagree": 0}}, "HSE06-D3(BJ) against r²SCAN+rVV10": {"on_each_member's_sign": {"agree": 2, "disagree": 0}, "on_each_pair's_order": {"agree": 1, "disagree": 0}, "mean_difference": -0.115, "mean_absolute_difference_as_percent_of_the_mean_size": 4.4, "mean_absolute_difference_in_changes_between_members_as_percent_of_their_mean_size": 4.2}, "rev-vdW-DF2 against r²SCAN+rVV10": {"on_each_member's_sign": {"agree": 2, "disagree": 0}, "on_each_pair's_order": {"agree": 1, "disagree": 0}, "mean_difference": 0.1, "mean_absolute_difference_as_percent_of_the_mean_size": 3.8, "mean_absolute_difference_in_changes_between_members_as_percent_of_their_mean_size": 8.5}, "RPBE against r²SCAN+rVV10": {"on_each_member's_sign": {"agree": 2, "disagree": 0}, "on_each_pair's_order": {"agree": 1, "disagree": 0}, "mean_difference": 0.745, "mean_absolute_difference_as_percent_of_the_mean_size": 28.6, "mean_absolute_difference_in_changes_between_members_as_percent_of_their_mean_size": 4.2}}}]}